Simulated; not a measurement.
{"formula": "MoTe2", "space_group": "P2_1/m", "property": "dilute substitutional solute", "of": {"solute": "Pt"}, "method": {"name": "r²SCAN+rVV10 supercell, relaxed in a fixed cell and corrected for its strain", "program": "dft", "known_error": "In pure non-magnetic metals, plain r²SCAN missed 22 measured heats of solution by 0.13 eV on average and up to 0.5, 32 changes of volume by 0.6 Å³ and up to 3.8, with transition metals' the worst, and 18 bindings with a vacancy by 0.07 eV and up to 0.2, and all three heats at saturation were 0.3 to 0.7 eV too high; no compound was checked."}, "notes": ["One atom of Pt took the place of one of Mo or Te in a supercell of 48 atoms that repeats every 9.4 Å, and the atoms were relaxed in the fixed cell. Each of six unlike sites was calculated.", "An element's sites are numbered in the order in which the structure lists them.", "The values leave out spin–orbit coupling."], "values": {"replaces": "Mo", "site": ["Mo", "2e", 0.1791, 0.25, 0.4929], "heat_of_solution_from_its_element_eV": -0.31, "chemical_potential_of_the_replaced_atom_for_that_heat_from_its_element_eV": -0.87, "heat_of_solution_at_saturation_eV": 0.97, "change_of_volume_Å3_per_solute_atom": 5.1}, "structure": {"cell": {"a": 6.321, "b": 3.493, "c": 14.178, "beta": 92.65}, "sites": [["Mo", "2e", 0.1791, 0.25, 0.4929], ["Mo", "2e", 0.6807, 0.25, 0.0074], ["Te", "2e", 0.0838, 0.25, 0.1022], ["Te", "2e", 0.4078, 0.25, 0.8549], ["Te", "2e", 0.5614, 0.25, 0.3976], ["Te", "2e", 0.9356, 0.25, 0.645]], "relaxed_in": "r²SCAN+rVV10", "starting_structure": "a calculated one from the Materials Project"}, "ground_state": {"method": "r²SCAN+rVV10", "program": "dft", "energy_above_hull_meV_per_atom": 15, "magnetic_order": "none"}, "notes_on_the_results": {"notes": ["Its heat of solution on Mo1 is −0.31 eV, counted from fcc Pt (space group Fm-3m), so dissolving it gives off heat. That is for the growth of the host that favours the solute most, with a chemical potential, counted from the element at 0 K, of −0.87 eV for Mo, in equilibrium with elemental Te. The heat would be −0.26 eV on Mo2, 1.44 eV on Te3, 1.49 eV on Te1, 2.22 eV on Te4 and 2.23 eV on Te2, in the growth that favours each. So those differences needn't be site preferences. The Pt prefers the site of Mo1 to that of Te3 by 2.05 eV where the host is grown poorest in Mo, and the site of Mo1 to that of Te3 by 1.17 eV where it is poorest in Te. At saturation the heat on Mo1 is 0.97 eV, with chemical potentials, counted from the elements at 0 K, of −0.70 eV for Pt and −0.29 eV for Mo, in equilibrium with solid PtTe₂ from the Materials Project. The higher the heat at saturation, the less dissolves.", "With the Pt on Mo1, relaxing moves the nearest atoms: 6 Te by up to 0.10 Å inwards; 2 Mo by 0.16 Å outwards. The Pt ends 0.12 Å off the site, and as nearest neighbours has 6 Te at 2.67 to 2.73 Å and 2 Mo at 3.12 Å. By the cell's stress and the host's bulk modulus, each atom of Pt would swell the crystal by 5.1 Å³, or 19% of a mean atom's volume. The Pt has next to no moment.", "On Mo2 the Pt would change the volume by +5.5 Å³, and has 6 Te at 2.67 to 2.74 Å and 2 Mo at 3.12 Å. On Te3 it would change the volume by −6.2 Å³, and has 3 Mo at 2.62 to 2.71 Å. On Te1 it would change the volume by −6.0 Å³, and has 3 Mo at 2.62 to 2.71 Å. On Te4 it would change the volume by −5.2 Å³, and has 3 Mo at 2.61 to 2.65 Å.", "No site between the atoms was calculated. Each cell was relaxed again after the Pt had been pushed 0.3 Å off its place, so that no symmetry could hold it. That gained no more than 0.02 eV. A lower form may still have been missed. Zero-point motion and the entropy of vibrations are left out.", "The remaining notes are on the crystal's structure and ground state.", "The crystal lies 15 meV per atom above another structure of this formula, a measured one (COD 9009147) in space group P6_3/mmc."]}, "run_times": {"this_property": ["Choice of a supercell: 3 s on 16 vCPUs (Intel Xeon).", "r²SCAN+rVV10 single point (12 atoms, 480 k-points): 21 s on 16 vCPUs (AMD EPYC).", "r²SCAN+rVV10 single point, 16 runs: from 19 s (12 atoms, 480 k-points) to 2.1 min (48 atoms, 120 k-points) on 16 vCPUs (AMD EPYC), summing to 22 min.", "r²SCAN+rVV10 relaxation in a fixed cell, 18 runs (48 atoms, 16 k-points): from 43 s (5 steps) to 3.0 min (14 steps) on 16 vCPUs (AMD EPYC), summing to 27 min.", "Together these used 13 vCPU-hours.", "Its runs, timed or not, include those on the perfect crystal, but not any shared ones behind its elements' energies and its competing phases."]}}